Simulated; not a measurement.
{"material": "amorphous Sn₆₀In₄₀ oxide", "family": "amorphous oxide semiconductors", "design": {"base": "Sn", "second": "In", "second_percent": 40, "third": null, "third_percent": 0, "fourth": null, "fourth_percent": 0}, "nominal_atomic_percent": {"In": 14.29, "O": 64.29, "Sn": 21.43}, "method": "One cell of this glass, which learned potentials quenched from the melt and DFT then relaxed. One cell's values scatter about the glass's. Springs kept the hot anions from pairing. So fast a quench leaves more disorder than a real glass has, and the composition may really crystallise or unmix. VASP then calculated the cells in r²SCAN+rVV10 at one k-point, without spin. A cell counts as relaxed if no force is over 0.15 eV/Å. A learned potential proposes how the ions follow a strain or a field, and directions in which it slides are pinned. That can leave one cell's modulus a fifth too high. The moduli are Voigt's averages, an upper bound. Neighbours are counted within 1.32 times the cation's usual distance to its three nearest anions, and their means are over the cations. The mean bond length averages each kind of bond's median. The formation energy is from the elements' crystals and molecules, whose runs had their own cutoff and k-meshes, with no correction. The electrons' responses are plain r²SCAN's. ε∞ is from our DFT code, by perturbation theory on a 3×3×3 mesh, with the cells as VASP had relaxed them. The ions' part of κ is VASP's, with Born charges from a finite field at one k-point. The spectrum is VASP's, of independent electrons on a 3×3×3 mesh, with the empty bands raised by HSE06's shift. Tauc's line is fitted where α is 30,000 to 200,000 per cm, and no gap is given where it ends well below the cells' lowest transitions. The index is at 633 nm, from our DFT code's ε∞, with that spectrum's dispersion.", "check_against_measurements": {"summary": "Against measurements on dense films and bulk glasses of oxides and oxynitrides, this method's mean error, and its root-mean-square error in a change, were: density 1% low and 5% (45 cases); Young's modulus 18% low and 21% (29 cases); index 1% high and 3% (34 cases); dielectric constant κ 3% low and 37% (76 cases); Tauc gap 13% low and 23% (31 cases, and 1 with no value). Over amorphous materials of all sorts, they were 1% high and 2% for 50 bond lengths, and 1% high and 13% for 53 coordination numbers. No formation energy or thermal conductivity was compared. Those cases had ε∞ from VASP's finite field at one k-point, so the index and κ with our DFT code's ε∞ haven't been compared with measurements.", "properties": {"density": {"bar": "met", "least_change_taken_as_resolved": "12%"}, "Young's modulus": {"bar": "missed, with an error in a change of 21% (23% among films), against a bar of 11% and 64% for predicting no change", "least_change_taken_as_resolved": "26%"}, "refractive index": {"bar": "missed, with an error in a change of 4.1% among films, against a bar of 3.5% and 19% for predicting no change", "least_change_taken_as_resolved": "7%"}, "dielectric constant κ": {"bar": "missed, with an error in a change of 37% (45% among films), against a bar of 15% and 90% for predicting no change", "least_change_taken_as_resolved": "57%"}, "mean bond length": {"bar": "missed, with an error in a change of 2.7% among films, against a bar of 2% and 22% for predicting no change", "least_change_taken_as_resolved": "4%"}, "mean coordination number": {"bar": "missed, with an error in a change of 13% (15% among films), against a bar of 10% and 69% for predicting no change", "least_change_taken_as_resolved": "17%"}}}, "atoms_in_the_cell": {"In": 14, "O": 63, "Sn": 21}, "density_g_per_cm3": 6.742, "youngs_modulus_gpa": 119.228, "mean_coordination": 5.8, "mean_bond_length_angstrom": 2.105, "formation_energy_ev_per_atom": -1.768, "static_dielectric_constant": 15.114, "refractive_index": 2.161, "bulk_modulus_gpa": 114.817, "shear_modulus_gpa": 44.926, "electronic_dielectric_constant": 4.396, "hse06_gap_between_levels_at_gamma_ev": 2.095, "failures": [], "structure_from_the_learned_potential": {"cubic_cell_side_angstrom": 10.808, "positions_angstrom": {"In": [[3.88, 2.945, 10.391], [2.194, 1.734, 2.956], [10.506, 6.148, 0.997], [3.594, 10.465, 0.916], [2.94, 6.24, 1.18], [4.12, 1.988, 5.608], [9.346, 1.818, 8.19], [9.459, 4.996, 5.216], [0.173, 10.018, 1.257], [0.174, 5.516, 8.89], [6.636, 9.616, 3.154], [1.896, 0.663, 9.036], [7.804, 4.398, 0.085], [5.425, 6.9, 9.858]], "O": [[0.881, 7.593, 8.086], [0.646, 4.189, 5.158], [3.833, 7.922, 0.031], [2.257, 6.395, 5.723], [2.911, 0.557, 4.621], [8.808, 8.986, 8.043], [4.621, 0.463, 6.958], [8.832, 3.279, 3.995], [5.567, 2.788, 9.104], [5.471, 2.077, 3.974], [6.53, 2.933, 1.103], [7.679, 0.513, 8.021], [3.805, 7.495, 8.133], [8.174, 1.066, 5.228], [3.997, 4.461, 0.996], [7.069, 9.219, 5.208], [9.981, 10.203, 3.188], [2.493, 9.733, 8.006], [10.39, 4.34, 10.6], [1.143, 1.206, 1.255], [7.545, 5.139, 8.925], [10.36, 3.529, 7.686], [3.289, 3.699, 6.427], [10.715, 1.051, 9.537], [7.97, 8.215, 2.332], [8.714, 5.374, 1.743], [10.244, 0.294, 6.765], [2.91, 6.992, 3.146], [8.447, 2.517, 10.017], [9.659, 6.74, 9.865], [10.748, 7.995, 1.892], [0.444, 1.543, 4.239], [7.783, 4.286, 6.264], [7.26, 7.819, 9.951], [5.248, 5.517, 6.073], [9.773, 8.742, 5.488], [2.14, 9.929, 2.42], [4.725, 5.182, 8.758], [4.687, 9.757, 2.596], [1.702, 9.788, 10.539], [6.243, 5.852, 0.718], [0.028, 6.628, 4.346], [1.916, 4.94, 8.08], [8.121, 6.531, 4.405], [5.718, 7.39, 3.484], [1.845, 1.472, 6.995], [1.926, 2.727, 9.78], [7.528, 0.63, 2.636], [1.629, 9.09, 5.239], [6.745, 7.231, 7.28], [5.718, 9.587, 8.575], [8.991, 10.406, 0.243], [5.933, 2.649, 6.537], [4.427, 8.489, 5.435], [6.472, 0.221, 10.524], [3.87, 1.794, 1.58], [1.248, 5.126, 2.077], [3.889, 0.721, 9.871], [9.521, 2.09, 1.616], [1.521, 6.573, 10.486], [3.102, 3.622, 3.616], [9.829, 6.242, 6.989], [6.269, 4.55, 3.462]], "Sn": [[2.229, 8.175, 9.433], [7.053, 2.986, 4.857], [7.081, 6.26, 2.507], [6.312, 7.193, 5.372], [9.592, 8.17, 3.536], [0.523, 7.544, 6.162], [7.8, 1.34, 0.769], [7.756, 9.693, 9.636], [1.358, 3.412, 6.882], [0.137, 2.493, 0.114], [1.851, 5.34, 3.965], [4.973, 3.361, 2.442], [3.223, 8.91, 3.782], [9.341, 1.324, 3.53], [6.232, 4.302, 7.646], [8.475, 10.143, 6.345], [5.641, 0.851, 8.675], [8.388, 6.973, 8.355], [3.535, 5.688, 7.131], [4.28, 9.306, 7.222], [1.085, 0.199, 5.594]]}}, "structure_relaxed_by_dft": {"cubic_cell_side_angstrom": 10.796, "positions_angstrom": {"In": [[3.874, 2.942, 10.378], [2.207, 1.712, 2.946], [10.495, 6.136, 0.994], [3.618, 10.412, 0.888], [2.951, 6.245, 1.181], [4.114, 1.974, 5.596], [9.311, 1.855, 8.164], [9.444, 4.982, 5.217], [0.178, 10.008, 1.248], [0.173, 5.5, 8.874], [6.631, 9.64, 3.177], [1.876, 0.661, 9.018], [7.771, 4.4, 0.087], [5.412, 6.913, 9.843]], "O": [[0.866, 7.589, 8.077], [0.647, 4.177, 5.152], [3.83, 7.972, 0.038], [2.254, 6.383, 5.72], [2.919, 0.516, 4.609], [8.803, 8.977, 8.041], [4.629, 0.455, 6.942], [8.829, 3.276, 3.987], [5.567, 2.783, 9.096], [5.472, 2.043, 3.962], [6.511, 2.93, 1.107], [7.661, 0.517, 8.012], [3.797, 7.486, 8.133], [8.167, 1.06, 5.217], [3.98, 4.453, 1.002], [7.043, 9.216, 5.228], [9.994, 10.199, 3.194], [2.479, 9.725, 7.967], [10.378, 4.338, 10.586], [1.143, 1.211, 1.251], [7.537, 5.137, 8.915], [10.36, 3.549, 7.681], [3.298, 3.695, 6.413], [10.684, 1.078, 9.509], [7.949, 8.217, 2.357], [8.694, 5.371, 1.739], [10.233, 0.305, 6.761], [2.895, 6.993, 3.143], [8.408, 2.525, 9.993], [9.65, 6.732, 9.858], [10.73, 7.988, 1.878], [0.46, 1.543, 4.236], [7.804, 4.227, 6.292], [7.255, 7.813, 9.955], [5.256, 5.51, 6.074], [9.753, 8.738, 5.481], [2.143, 9.912, 2.391], [4.724, 5.173, 8.757], [4.693, 9.732, 2.584], [1.677, 9.786, 10.502], [6.215, 5.861, 0.725], [0.026, 6.619, 4.33], [1.923, 4.937, 8.075], [8.1, 6.51, 4.418], [5.689, 7.363, 3.487], [1.85, 1.469, 6.977], [1.923, 2.728, 9.755], [7.538, 0.639, 2.633], [1.617, 9.066, 5.224], [6.728, 7.229, 7.286], [5.71, 9.564, 8.578], [8.986, 10.395, 0.244], [5.917, 2.638, 6.532], [4.416, 8.474, 5.428], [6.456, 0.214, 10.526], [3.876, 1.773, 1.568], [1.246, 5.111, 2.074], [3.88, 0.711, 9.843], [9.514, 2.096, 1.603], [1.537, 6.569, 10.472], [3.104, 3.608, 3.617], [9.812, 6.24, 6.976], [6.263, 4.53, 3.47]], "Sn": [[2.216, 8.174, 9.413], [7.05, 2.959, 4.856], [7.064, 6.253, 2.514], [6.303, 7.185, 5.369], [9.588, 8.169, 3.526], [0.518, 7.532, 6.15], [7.788, 1.346, 0.765], [7.752, 9.685, 9.631], [1.368, 3.409, 6.874], [0.145, 2.499, 0.115], [1.848, 5.333, 3.959], [4.962, 3.35, 2.448], [3.216, 8.913, 3.777], [9.349, 1.335, 3.518], [6.228, 4.289, 7.642], [8.466, 10.135, 6.349], [5.632, 0.847, 8.666], [8.378, 6.966, 8.351], [3.538, 5.676, 7.125], [4.28, 9.293, 7.213], [1.084, 0.188, 5.588]]}}, "run_times": ["melt and quench on the learned potential PET-MAD-S 1.6, 6 runs (98 atoms): 6,487 to 17,999 s each on 4 vCPUs (AMD EPYC).", "r²SCAN response to a field in our DFT code, 4 runs (98 atoms): 29 to 35 s each on one H100."]}